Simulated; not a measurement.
{"formula": "Sr3MgTa2O9", "space_group": "P-3m1", "property": "point defect", "of": {"defect": "O vacancy", "site": ["O", "6i", 0.1692, 0.8308, 0.672]}, "method": {"name": "r²SCAN supercell at one k-point, searched from several starting structures in PBEsol, corrected for its size, and set against HSE06's band edges", "program": "VASP 6.6.1, with our DFT code for the band edges and the permittivity, and pydefect 0.10.1 for the correction", "known_error": "Seven anion vacancies' levels were 0.6 eV from measured ones on average; formation energies were 0.5 eV off for Schottky and Frenkel pairs, nearly all in halides, and a like calculation of neutral oxygen vacancies was 0.8 eV off."}, "notes": ["The band edges are HSE06's, by our DFT code, 4.8 eV apart. Aligned by the mean electrostatic potential, HSE06's valence-band top lies 0.72 eV below r²SCAN's, and its conduction-band bottom 0.27 eV above r²SCAN's, whose gap is 3.85 eV with the supercell's settings. These values leave out spin–orbit coupling, which narrows the ground state's gap by 0.08 eV. Unless it is said below, a deep level stays put while those edges move, so its depth changes by that edge's shift.", "The remaining notes are on the crystal's structure and ground state.", "A real form can lie above another if it is made at high pressure or temperature. DFT can also misrank two forms, as r²SCAN puts rutile above anatase, and hcp Co above bcc.", "In a wide-gap oxide of Ti, V, Nb, Ta, Mo or W, the gap in r²SCAN is typically 0 to 15% below the measured edge of absorption, by our tests."], "caution": "Some of these results are doubtful; see the notes after them.", "values": {"stable_charges": null, "transition_levels": null, "formation_energy_with_fermi_level_at_valence_band_top_eV": null, "formation_energy_with_fermi_level_in_mid_gap_eV": null}, "structure": {"cell": {"a": 5.656, "c": 6.954}, "sites": [["Sr", "1a", 0, 0, 0], ["Sr", "2d", "1/3", "2/3", 0.3376], ["Mg", "1b", 0, 0, 0.5], ["Ta", "2d", "1/3", "2/3", 0.8209], ["O", "3e", 0.5, 0, 0], ["O", "6i", 0.1692, 0.8308, 0.672]], "relaxed_in": "r²SCAN", "starting_structure": "a calculated one from the Materials Project"}, "ground_state": {"method": "r²SCAN", "program": "our DFT code", "energy_above_hull_meV_per_atom": 10, "magnetic_order": "none"}, "notes_on_the_results": {"notes": ["Charges from +2 to 0 were calculated, in a supercell of 90 atoms whose images lie 9.8 Å apart. There, at one mean-value k-point, away from Γ, VASP relaxed eight defect structures with PBEsol, and then, with r²SCAN, the best at each charge that the defect held. A relaxation stops, often at its first step in the second functional, once it is predicted to gain under 4 meV more in the first or 8 meV in the second, and that gain is counted. One that runs out of steps may have up to 50 meV left. The size correction (after Kumagai and Oba) uses a static permittivity of 35 to 46 by axis. Of two sites it is on the one that is lowest at a charge of +2, by 0.14 eV in PBEsol. Its other charges were started only there, and on another site its levels may differ.", "The defect's levels aren't settled, since the perfect crystal itself gains by the distortion that the defect sets off.", "What follows is what came out all the same, and none of it is settled. Started from the distortion around one of the defect's states, the perfect supercell falls by 1.26 eV in PBEsol, and each state's energy may hold a gain of that kind. As the Fermi level rises through the gap, the defect's charge goes from +2 to +1, then 0. (+2/+1) lies 3.12 eV above the valence-band top and 1.72 eV below the conduction-band bottom. (+1/0) lies 4.06 eV above the valence-band top and 0.78 eV below the conduction-band bottom.", "At a charge of +2, its nearest Ta (at first 1.91 Å away) moves about 0.1 Å outwards, and its nearest Mg (at first 2.04 Å away) moves about 0.1 Å outwards. At a charge of +1, with one unpaired electron and 45% of the atoms' spin on one Ta, its nearest Ta (at first 1.91 Å away) moves about 0.1 Å outwards, and its nearest Mg (at first 2.04 Å away) moves about 0.1 Å outwards. At a charge of 0, its nearest Ta (at first 1.91 Å away) moves by under 0.05 Å on average, and its nearest Mg (at first 2.04 Å away) moves by under 0.05 Å on average.", "Formation energy, not settled: −1.58 eV with the Fermi level in mid-gap (−6.42 eV at the valence-band top and 0.76 eV at the conduction-band bottom), under the conditions of growth that favour the defect most, with a chemical potential, counted from the element at 0 K, of −5.16 eV for O, in equilibrium with elemental Ta, solid MgO from the Materials Project and solid SrO from the Materials Project. Under the conditions that favour it least, it costs 4.06 eV more. Where the energy is below zero, the defect would form until it had moved the Fermi level.", "At a charge of +1 the defect can capture a hole from the valence-band top, which frees 3.12 eV. Its luminescence isn't settled, since its levels aren't, so these numbers are only for information. The atoms then move, by 8.4 amu^½ Å in mass-weighted distance, and give 0.91 eV to phonons, so the emission peaks at 2.21 eV. Of that relaxation, 0.35 eV is the correction for the cell's size, mostly for the ions' polarisation beyond it. The motion and its forces are only those within the cell. By the forces that set off that motion, the phonons' mean energy is 71 meV, and so the Huang–Rhys factor is 13. That makes the band 0.60 eV wide at half its height in the cold, and 0.64 eV at 300 K. The two states' parabolas cross 1.3 eV up, which is the classical barrier to capture without light. Any error in HSE06's gap passes into these energies.", "No run was made at a negative charge, since the search stops where PBEsol shows no level of the defect's own for more electrons, so such a state isn't ruled out.", "The remaining notes are on the crystal's structure and ground state.", "The crystal lies 10 meV per atom above another structure of this formula, one from our own calculations in space group P-3c1."]}, "run_times": {"this_property": ["Our DFT code, r²SCAN single point (15 atoms, 4×4×4 k-mesh): 9 s on 4 vCPUs (AMD EPYC).", "Our DFT code, HSE06 single point with band energies (15 atoms, 36 k-points, bands at 2 k-points): 31 s on 16 vCPUs (AMD EPYC).", "Our DFT code, r²SCAN single point with band energies (15 atoms, 5×5×5 k-mesh, bands at 4 k-points): 9 s on 4 vCPUs (AMD EPYC).", "Our DFT code, r²SCAN DFPT Γ-point phonons, permittivity and Born charges with their ground state (15 atoms, 4×4×4 k-mesh, further k-points of its own for the field's response): 26 s on 16 vCPUs (AMD EPYC).", "pydefect, finite-size charge corrections, 9 runs: 2 to 4 s each on 4 vCPUs, summing to 26 s.", "Its runs, timed or not, include those on the perfect crystal, and any on an element, but not those behind its hull of competing phases."]}}